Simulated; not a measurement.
{"material": "amorphous Hf₂Si₂O₅N₂", "defect": "W in place of Hf", "method": "These results are calculated by density functional theory, in the hybrid HSE06 unless a key names another functional. The film is modelled by 6 periodic cells, with no surface, which were chosen from 12 for a low energy, a wide gap and few dangling bonds. First the learned potential PET-MAD-S 1.6 quenched them from the melt at about 70 K/ps, with springs to keep hot anions from pairing. r²SCAN then aged each by keeping whichever of over 100 local disturbances lowered it, and r²SCAN+rVV10 relaxed it to zero stress. Plain r²SCAN then relaxed its atoms once more. Each site is a random Hf atom of a cell. The film only relaxes about the defect, and isn't melted or annealed with it, so an impurity that was there during growth may be bonded otherwise. Our plane-wave PAW DFT code relaxed each charge at fixed volume and spin, first in r²SCAN (500 eV) from distorted starts and from the neighbouring charges' structures, and then in HSE06 (450 eV) from the best of those, at Γ. Spin–orbit coupling and zero-point motion are left out. Charged cells have Kumagai and Oba's correction, and vertical levels that of Gake et al., both in our own code, with the film's dielectric constants from perturbation theory in r²SCAN, at Γ in one to three of its cells.", "known_error": "In our tests, mostly on vacancies, H and main-group guests in oxides and nitrides, a site's thermodynamic level in HSE06 moved by 0.05 eV in VASP at the same structures (root mean square), by 0.2 in a cell four times as large, and by 0.2 with 60% more starts, which moved a mean of six sites by 0.1. Most hardly moved, and a few by 1 eV or more. Those starts moved HSE06's vertical levels by 0.4 eV, and formation energies in both HSE06 and r²SCAN by 0.2, apart from two sites in Si₃N₄. Where we compared them, HSE06's gaps of such cells lay from about 1.5 eV under measured ones (SiO₂ and AlN) to about 1 over (Nb₂O₅), so whether a level near an edge is in a real film's gap isn't settled.", "check_against_measurements": "We found no measured level of an identified defect in an amorphous nitride. In HSE06, eleven vertical levels in amorphous oxides were 0.9 eV from measured absorption, photoemission and detrapping energies (root mean square), which misses our bar of 0.6, though an absorption also has the attraction that these leave out. The error in a change was 1.2 eV, against 2.1 for predicting none. HSE06's thermodynamic levels in two silicate glasses failed against redox potentials in melts: under 80% of pairs were in order, and changes were worse than predicting none. A melt compensates each charge and these cells don't, and the errors follow the defect's charge, by about 1 eV for each unit.", "definitions": "A level is the Fermi level at which two relaxed charges are equal in energy, whatever barrier lies between them. A vertical level keeps the atoms of its first charge, and has no attraction between electron and hole. Each method's edges are its own highest filled and lowest empty levels of the same cell with nothing added. They can be tail states, and they and the film's own traps can lie on the miscoordinated atoms that a fast quench leaves. U is the level at which a charge gains an electron less that at which it loses one. It is given only at sites where every carrier is on or beside the defect, and the spin on the W changes in both steps with no bond between anions made or broken, so its mean needn't be the difference of the mean levels. A carrier counts as spread if under about half of it lies in a sphere of 15 atoms' volume. So small a cell can't hold a shallow, hydrogen-like state. A state with no unpaired electron is spin-restricted. Each method has its own state of each charge, which is the lowest that it found, except that one with a spread carrier has to be 0.7 eV lower to count, and one with a carrier trapped elsewhere 0.5 eV. Charges that weren't tried can be lower, as the film itself can trap further carriers. A bond is any contact within 0.45 Å of the covalent radii's sum that no third atom bridges at over 80°. Formation energies have the Fermi level at the method's own valence edge, and exchange atoms with bcc W and hcp Hf. They leave out what the glass itself gained, where undoing the defect shows a gain. If the W held all the change, its formal valence would be the charge plus 4. An atom's spin or share is that in its Voronoi cell.", "charges_tried": ["+2", "+1", "0", "−1"], "site": "2 of 6", "place_angstrom": [9.55, 0.52, 7.88], "bonds_of_the_Hf_that_was_there_in_r2scan": "N at 1.95, O at 2.11, N at 2.12, O at 2.16, O at 2.37, N at 2.57 Å", "the_host_cells_atoms_by_number_of_bonds_in_r2scan": {"Hf": {"5": 5, "6": 8, "7": 7}, "N": {"3": 13, "4": 7}, "O": {"2": 19, "3": 27, "4": 4}, "Si": {"4": 20}}, "structure_before_relaxing_made_from_the_r2scan_host": {"lattice_angstrom": [[11.455, 0.449, -0.121], [0.453, 11.034, -0.232], [-0.119, -0.224, 11.105]], "positions_angstrom": {"Hf1": [3.42, 9.98, 8.93], "Hf2": [8.61, 2.33, 2.65], "Hf3": [7.91, 3.06, 6.14], "Hf4": [0.25, 1.92, 4.17], "Hf5": [-0.2, 7.0, 1.95], "Hf6": [10.84, 3.93, 0.81], "Hf7": [0.76, 9.98, 2.59], "Hf8": [3.11, 8.39, 0.63], "Hf9": [9.37, 10.28, 3.95], "Hf10": [5.69, 11.09, 10.83], "Hf11": [2.98, 0.39, 5.94], "Hf12": [1.41, 6.32, 4.52], "Hf13": [5.5, 1.24, 3.21], "Hf14": [6.29, 0.53, 7.94], "Hf15": [3.27, 5.1, 10.76], "Hf16": [2.29, 0.94, 0.86], "Hf17": [9.76, 4.88, 4.41], "Hf18": [0.36, 7.86, 10.0], "Hf19": [6.05, 4.34, 3.21], "N20": [8.46, 10.96, 8.68], "N21": [3.08, 7.4, 5.21], "N22": [2.16, 9.98, 4.39], "N23": [2.19, 0.65, 9.81], "N24": [6.29, 5.25, 1.44], "N25": [8.78, 5.88, 8.66], "N26": [7.44, 10.06, -0.13], "N27": [10.71, 1.06, 9.57], "N28": [4.09, 0.1, 4.29], "N29": [2.78, 10.25, 1.85], "N30": [2.93, 9.82, 6.92], "N31": [2.13, 4.4, 4.07], "N32": [8.01, 3.86, 4.06], "N33": [10.63, 3.36, 5.56], "N34": [4.58, 7.02, 0.16], "N35": [9.26, 3.08, 7.87], "N36": [-0.98, 0.41, 3.71], "N37": [7.49, 3.8, 10.07], "N38": [7.73, 6.61, -0.03], "N39": [6.3, 3.1, 7.65], "O40": [0.54, 2.04, 8.01], "O41": [11.2, 4.92, 7.79], "O42": [0.82, 2.33, 11.0], "O43": [6.53, 8.11, 1.75], "O44": [3.91, 3.89, 6.26], "O45": [6.66, 2.59, 2.12], "O46": [4.42, 1.39, 6.95], "O47": [11.1, 9.52, 8.19], "O48": [9.49, 1.88, 0.83], "O49": [5.96, 2.63, 5.14], "O50": [1.79, 2.24, 2.57], "O51": [4.78, 4.09, 9.86], "O52": [4.21, 9.72, 10.9], "O53": [8.69, 5.34, 6.08], "O54": [2.98, 4.32, 1.33], "O55": [10.85, 6.48, 3.82], "O56": [11.58, 5.56, 1.39], "O57": [7.63, 0.85, 3.7], "O58": [8.05, 1.13, 6.52], "O59": [10.55, 3.53, 2.95], "O60": [0.82, 8.05, 5.99], "O61": [8.17, 8.98, 4.8], "O62": [8.71, 8.35, 9.28], "O63": [10.08, 4.25, 10.18], "O64": [1.64, 4.99, 6.46], "O65": [6.53, 10.06, 6.5], "O66": [4.14, 8.42, 3.0], "O67": [2.09, 8.86, 9.95], "O68": [10.26, 7.17, 10.86], "O69": [8.84, 4.33, 1.4], "O70": [5.84, 1.65, 9.82], "O71": [10.96, 9.1, 3.27], "O72": [1.96, 2.2, 5.59], "O73": [1.64, 7.04, 2.75], "O74": [5.02, 5.92, 3.86], "O75": [0.81, 6.73, 8.41], "O76": [0.7, 11.24, 0.86], "O77": [10.0, 7.54, 6.67], "O78": [10.16, 10.33, -0.39], "O79": [4.31, 3.11, 3.25], "O80": [2.22, 4.58, 9.08], "O81": [7.4, 7.52, 6.89], "O82": [6.23, 10.66, 1.88], "O83": [4.2, 1.37, 1.28], "O84": [5.68, 8.14, 5.05], "O85": [5.38, 10.52, 8.83], "O86": [10.32, 10.22, 5.98], "O87": [8.74, 9.53, 2.18], "O88": [1.95, 6.81, -0.15], "O89": [0.68, 8.61, 1.0], "Si90": [4.51, 7.39, 4.28], "Si91": [2.3, 8.82, 5.71], "Si92": [6.16, 6.86, 0.78], "Si93": [6.97, 8.68, 5.82], "Si94": [10.39, 0.79, 0.0], "Si95": [8.6, 9.83, 9.92], "Si96": [8.82, 6.91, 10.03], "Si97": [7.32, 9.5, 1.47], "Si98": [8.88, 4.2, 9.13], "Si99": [0.72, 1.46, 9.56], "Si100": [10.81, 3.46, 7.26], "Si101": [5.08, 2.83, 6.51], "Si102": [8.71, 6.62, 7.13], "Si103": [3.57, 9.97, 3.29], "Si104": [2.44, 3.81, 5.62], "Si105": [7.65, 4.93, 0.45], "Si106": [1.17, 5.21, 8.08], "Si107": [10.91, 8.87, 6.72], "Si108": [6.04, 3.24, 9.4], "Si109": [2.82, 3.57, 2.73], "W110": [9.55, 0.52, 7.88]}}, "gap_in_hse06_ev": 4.17, "gap_in_r2scan_ev": 3.25, "levels": [{"charges": "+2/+1", "above_valence_edge_in_hse06_ev": 2.04, "below_conduction_edge_in_hse06_ev": 2.13, "above_valence_edge_in_r2scan_ev": 1.5}, {"charges": "+1/0", "above_valence_edge_in_hse06_ev": 2.41, "below_conduction_edge_in_hse06_ev": 1.76, "above_valence_edge_in_r2scan_ev": 1.81}, {"charges": "0/−1", "above_valence_edge_in_hse06_ev": 3.62, "below_conduction_edge_in_hse06_ev": 0.55, "above_valence_edge_in_r2scan_ev": 2.99}], "vertical_levels": [{"from_charge": "+2", "to_charge": "+1", "above_valence_edge_in_hse06_ev": 3.01, "below_conduction_edge_in_hse06_ev": 1.17}, {"from_charge": "+1", "to_charge": "+2", "above_valence_edge_in_hse06_ev": 1.04, "below_conduction_edge_in_hse06_ev": 3.13}, {"from_charge": "0", "to_charge": "+1", "above_valence_edge_in_hse06_ev": 1.29, "below_conduction_edge_in_hse06_ev": 2.88}, {"from_charge": "−1", "to_charge": "0", "above_valence_edge_in_hse06_ev": 2.71, "below_conduction_edge_in_hse06_ev": 1.47}], "u_by_charge_in_hse06_ev": {"+1": 0.37, "0": 1.21}, "states_in_hse06": [{"charge": "+2", "unpaired_electrons": 0, "lowest_of_the_charges_tried_at_fermi_levels": "below 2.04 eV", "formation_energy_in_r2scan_ev": 2.51, "correction_included_in_hse06_ev": 0.29, "bonds_of_the_added_W": "O at 1.71, N at 1.85, N at 1.95, O at 2.04, N at 2.10 Å", "unpaired_electrons_tried_in_either_method": [0], "starts": {"HSE06": 2, "r²SCAN": 8}, "largest_force_ev_per_angstrom": 0.016, "relaxed_positions_of_atoms_that_moved_over_0.15_angstrom": {"Hf3": [7.83, 3.21, 6.12], "Hf9": [9.34, 10.31, 3.8], "Hf18": [0.39, 7.82, 10.17], "N39": [6.27, 3.27, 7.65], "O47": [11.14, 9.22, 8.35], "O58": [7.9, 1.26, 6.66], "O61": [8.39, 9.16, 5.04], "O75": [0.88, 6.7, 8.24], "O77": [10.1, 7.34, 6.68], "O84": [5.88, 8.15, 4.92], "O86": [10.83, 11.32, 6.53], "Si107": [11.37, 8.17, 7.19], "W110": [9.41, 0.95, 8.01]}}, {"charge": "+1", "unpaired_electrons": 1, "carriers": "on or beside the defect", "lowest_of_the_charges_tried_at_fermi_levels": "above 2.04 eV and below 2.41 eV", "formation_energy_in_r2scan_ev": 4.01, "correction_included_in_hse06_ev": 0.0, "bonds_of_the_added_W": "O at 1.73, N at 1.94, N at 2.05, O at 2.06, N at 2.17 Å", "atoms_with_most_spin": [{"atom": "W110", "spin": 0.76}], "unpaired_electrons_tried_in_either_method": [1], "starts": {"HSE06": 2, "r²SCAN": 10}, "largest_force_ev_per_angstrom": 0.026, "relaxed_positions_of_atoms_that_moved_over_0.15_angstrom": {"Hf3": [7.82, 3.2, 6.13], "Hf18": [0.38, 7.84, 10.17], "N39": [6.26, 3.32, 7.64], "O47": [11.15, 9.23, 8.35], "O49": [5.94, 2.79, 5.14], "O58": [7.81, 1.25, 6.62], "O61": [8.36, 9.18, 5.07], "O65": [6.4, 9.97, 6.56], "O75": [0.88, 6.71, 8.25], "O77": [10.09, 7.36, 6.69], "O84": [5.9, 8.09, 4.89], "O86": [10.71, 11.13, 6.36], "Si107": [11.37, 8.18, 7.19], "W110": [9.41, 0.9, 7.87]}}, {"charge": "0", "unpaired_electrons": 2, "carriers": "on or beside the defect", "lowest_of_the_charges_tried_at_fermi_levels": "above 2.41 eV and below 3.62 eV", "formation_energy_in_r2scan_ev": 5.81, "bonds_of_the_added_W": "N at 1.92, N at 2.03, O at 2.04, O at 2.09, O at 2.16 Å", "atoms_with_most_spin": [{"atom": "W110", "spin": 1.51}, {"atom": "N20", "spin": 0.1, "from_the_added_atom_angstrom": 1.9, "bonds": "Si at 1.69, W at 1.92, Hf at 2.06 Å"}], "other_minima": [{"uncorrected_energy_over_this_in_hse06_ev": 0.41, "unpaired_electrons": 0}, {"uncorrected_energy_over_this_in_hse06_ev": 1.26, "unpaired_electrons": 2, "carriers": "some trapped elsewhere in the film"}], "unpaired_electrons_tried_in_either_method": [0, 2], "starts": {"HSE06": 3, "r²SCAN": 14}, "largest_force_ev_per_angstrom": 0.023, "relaxed_positions_of_atoms_that_moved_over_0.15_angstrom": {"N35": [9.18, 3.24, 7.84], "O58": [8.15, 1.04, 6.65], "W110": [9.59, 0.24, 7.93]}}, {"charge": "−1", "unpaired_electrons": 3, "carriers": "on or beside the defect", "lowest_of_the_charges_tried_at_fermi_levels": "above 3.62 eV", "formation_energy_in_r2scan_ev": 8.8, "correction_included_in_hse06_ev": 0.23, "bonds_of_the_added_W": "N at 2.04, O at 2.08, O at 2.10, N at 2.11, O at 2.20 Å", "atoms_with_most_spin": [{"atom": "W110", "spin": 2.2}, {"atom": "N20", "spin": 0.13, "from_the_added_atom_angstrom": 2.0, "bonds": "Si at 1.66, Hf at 2.00, W at 2.04 Å"}], "other_minima": [{"uncorrected_energy_over_this_in_hse06_ev": 0.02, "unpaired_electrons": 1}, {"uncorrected_energy_over_this_in_hse06_ev": 0.17, "unpaired_electrons": 1}], "unpaired_electrons_tried_in_either_method": [1, 3], "starts": {"HSE06": 3, "r²SCAN": 16}, "largest_force_ev_per_angstrom": 0.012, "relaxed_positions_of_atoms_that_moved_over_0.15_angstrom": {"N20": [8.44, 11.09, 8.85], "N35": [9.17, 3.28, 7.83], "O86": [10.42, 10.13, 5.9], "W110": [9.59, 0.21, 7.85]}}]}